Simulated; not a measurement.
{"series": "Capture at the levels of F_O–Ge_Ga in β-Ga₂O₃", "what_changes": "the charge", "about": "These values are gathered from the members' own records, and the series may have further members that aren't given here. A pair of members is compared in the methods that have both. The methods disagree on it if two put it in opposite orders, each by more than any stated margin, and it's otherwise too close to tell if one is within that margin. Signs are counted likewise. A percentage is null where the mean size is within the margin. Agreement between methods doesn't show that they're right.", "quantities": [{"quantity": "the level above the valence band, in eV", "methods_and_checks": ["DFT, in supercells of 120 to 224 sites, with the screened hybrid HSE06, r²SCAN with 1/ε∞ of exact exchange (DD-r²SCAN), the middle-range hybrid HISS and plain r²SCAN. Each has its own band edges and its own curves, along the line between the two charges' minima. A small v is a vacancy. HSE06's levels passed their lab check, missing 55 measured ones, mostly in Si, Ge and GaN, by 0.13 eV on average (10% of the gap), while HISS's and r²SCAN's failed it. HSE06's differences within a host missed by 0.14 eV, nearly their own mean size, its only three in oxides were about 0.4 eV too shallow, and no gate oxide or silicon nitride was checked."], "members": [{"member": "(+2/+1)", "note": "It lies on site 1 of Ga's 2 kinds (4 O at a mean 1.84 Å in the crystal) and site 1 of O's 3 kinds (3 Ga at a mean 1.91 Å in the crystal). +1 is never the stable charge. Its own record has further notes.", "HSE06": 3.9, "DD-r²SCAN": 4.62, "HISS": 4.69, "r²SCAN": 2.89}, {"member": "(+1/0)", "note": "It lies on site 1 of Ga's 2 kinds (4 O at a mean 1.84 Å in the crystal) and site 1 of O's 3 kinds (3 Ga at a mean 1.91 Å in the crystal). +1 is never the stable charge. Its own record has further notes.", "HSE06": 3.45, "DD-r²SCAN": 4.27, "HISS": 4.18, "r²SCAN": 2.58}], "agreement": {"margin": 0.03, "all methods": {"on_each_member's_sign": {"disagree": 0}, "on_each_pair's_order": {"disagree": 0}}, "DD-r²SCAN against HSE06": {"on_each_member's_sign": {"disagree": 0}, "on_each_pair's_order": {"disagree": 0}, "mean_difference": 0.77, "mean_absolute_difference_as_percent_of_the_mean_size": 21.0, "mean_absolute_difference_in_changes_between_members_as_percent_of_their_mean_size": 22.2}, "HISS against HSE06": {"on_each_member's_sign": {"disagree": 0}, "on_each_pair's_order": {"disagree": 0}, "mean_difference": 0.76, "mean_absolute_difference_as_percent_of_the_mean_size": 20.7, "mean_absolute_difference_in_changes_between_members_as_percent_of_their_mean_size": 13.3}, "r²SCAN against HSE06": {"on_each_member's_sign": {"disagree": 0}, "on_each_pair's_order": {"disagree": 0}, "mean_difference": -0.94, "mean_absolute_difference_as_percent_of_the_mean_size": 25.6, "mean_absolute_difference_in_changes_between_members_as_percent_of_their_mean_size": 31.1}}}, {"quantity": "the mean of the two charges' relaxation energies, in eV", "methods_and_checks": ["DFT, in supercells of 120 to 224 sites, with the screened hybrid HSE06, r²SCAN with 1/ε∞ of exact exchange (DD-r²SCAN), the middle-range hybrid HISS and plain r²SCAN. Each has its own band edges and its own curves, along the line between the two charges' minima. A small v is a vacancy. These missed their lab check: 20 in HSE06, mostly in GaN, were too large by 0.17 eV on average (53% of their mean), as an offset and not a factor, though changes within a host were good to 28%."], "members": [{"member": "(+2/+1)", "note": "It lies on site 1 of Ga's 2 kinds (4 O at a mean 1.84 Å in the crystal) and site 1 of O's 3 kinds (3 Ga at a mean 1.91 Å in the crystal). +1 is never the stable charge. Its own record has further notes. HSE06's, DD-r²SCAN's, HISS's and r²SCAN's rest on an extended curve."}, {"member": "(+1/0)", "note": "It lies on site 1 of Ga's 2 kinds (4 O at a mean 1.84 Å in the crystal) and site 1 of O's 3 kinds (3 Ga at a mean 1.91 Å in the crystal). +1 is never the stable charge. Its own record has further notes. r²SCAN's rests on an extended curve.", "HSE06": 1.23, "DD-r²SCAN": 1.36, "HISS": 1.46, "r²SCAN": 1.09}]}, {"quantity": "the classical barrier to capturing an electron, in eV, where the level is in the gap and the curves give one under 2.5", "methods_and_checks": ["DFT, in supercells of 120 to 224 sites, with the screened hybrid HSE06, r²SCAN with 1/ε∞ of exact exchange (DD-r²SCAN), the middle-range hybrid HISS and plain r²SCAN. Each has its own band edges and its own curves, along the line between the two charges' minima. A small v is a vacancy. These missed their lab check: half of 16 in HSE06 were 0.12 to 2.3 eV where the measured activation energy is under 0.09, so a high one doesn't show that the real capture is slow."], "members": [{"member": "(+2/+1)", "note": "It lies on site 1 of Ga's 2 kinds (4 O at a mean 1.84 Å in the crystal) and site 1 of O's 3 kinds (3 Ga at a mean 1.91 Å in the crystal). +1 is never the stable charge. Its own record has further notes. HSE06's, DD-r²SCAN's, HISS's and r²SCAN's rest on an extended curve."}, {"member": "(+1/0)", "note": "It lies on site 1 of Ga's 2 kinds (4 O at a mean 1.84 Å in the crystal) and site 1 of O's 3 kinds (3 Ga at a mean 1.91 Å in the crystal). +1 is never the stable charge. Its own record has further notes. r²SCAN's rests on an extended curve.", "HSE06": 0.04, "DD-r²SCAN": 0.0, "HISS": 0.01, "r²SCAN": 0.08}]}, {"quantity": "the classical barrier to capturing a hole, in eV, where the level is in the gap and the curves give one under 2.5", "methods_and_checks": ["DFT, in supercells of 120 to 224 sites, with the screened hybrid HSE06, r²SCAN with 1/ε∞ of exact exchange (DD-r²SCAN), the middle-range hybrid HISS and plain r²SCAN. Each has its own band edges and its own curves, along the line between the two charges' minima. A small v is a vacancy. These missed their lab check: half of 16 in HSE06 were 0.12 to 2.3 eV where the measured activation energy is under 0.09, so a high one doesn't show that the real capture is slow."], "members": [{"member": "(+2/+1)", "note": "It lies on site 1 of Ga's 2 kinds (4 O at a mean 1.84 Å in the crystal) and site 1 of O's 3 kinds (3 Ga at a mean 1.91 Å in the crystal). +1 is never the stable charge. Its own record has further notes."}, {"member": "(+1/0)", "note": "It lies on site 1 of Ga's 2 kinds (4 O at a mean 1.84 Å in the crystal) and site 1 of O's 3 kinds (3 Ga at a mean 1.91 Å in the crystal). +1 is never the stable charge. Its own record has further notes."}]}]}